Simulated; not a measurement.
{"formula": "Co8Zn", "space_group": "I4/mmm", "property": "surface energy and work function", "of": {"face": "(1 0 0)", "termination": "half a plane of Co2Zn, with 3 Co at 1.26 Å beneath it as cut"}, "method": {"name": "r²SCAN on a slab", "program": "dft", "known_error": "In our r²SCAN tests on four faces of Fe and Ni, work functions were 0.25 to 1.0 eV too low, and Fe's mean surface energy matched measurement; other magnets' are untested."}, "notes": ["The slab was started in the crystal's magnetic order, and no other was tried at the face.", "The surface stress is rough: in our test on one face of a metal, it went from 0.8 to 1.9 N/m with the mesh and the thickness.", "The moments are sizes, for each element's outermost atoms, however deep those lie. Each is within a sphere whose radius is about 0.4 of its atom's shortest bond, so a change in that bond at the face changes the value by that alone.", "The cut leaves half of one plane on each side, and a face that ends in a whole plane can have very different values.", "The cut breaks 48.9 Co–Co (2.42 to 2.57 Å) and 18.8 Co–Zn (2.53 to 2.54 Å) bonds per nm², for the two new faces together.", "The slab is bare and stoichiometric. A learned potential (PET-OMat) chose its cut and starting positions, from which r²SCAN relaxed it. A reconstruction may have been missed, and no other thickness was tried.", "The remaining notes are on the crystal's structure and ground state.", "r²SCAN puts the magnetic metals Cr, Fe and Co too low in energy beside many of their compounds, so one that has been made can seem unstable, most of all where that element is among its competing phases.", "r²SCAN can give a metal moments that are too large, or that the real one lacks, and can choose the wrong order."], "structure": {"cell": {"a": 7.481, "c": 3.556}, "sites": [["Co", "8h", 0.3284, 0.3284, 0], ["Co", "8i", 0.3381, 0, 0], ["Zn", "2a", 0, 0, 0]], "relaxed_in": "r²SCAN", "starting_structure": "a calculated one from the Alexandria database", "slab": {"atoms": 54, "thickness_A": 11.2, "surface_cell": {"a": 7.11, "b": 7.48, "gamma": 90.0}}}, "values": {"surface_energy_J_per_m2": 2.52, "work_function_eV": 4.56, "tensile_surface_stress_averaged_over_directions_N_per_m": 1.9, "outer_atoms_move_out_from_slab_middle_A": {"Co": -0.23, "Zn": 0.01}, "moment_within_spheres_of_topmost_atoms_μB": {"Co": 2.0}, "their_moment_within_spheres_in_the_crystal_μB": {"Co": 1.89}}, "ground_state": {"method": "r²SCAN", "program": "dft", "energy_above_hull_meV_per_atom": 32, "magnetic_order": "ferromagnetic"}, "notes_on_the_results": {"notes": ["Another cut of this face gives 2.44 J/m², as the mean of its two sides."]}, "run_times": {"this_property": ["The learned potential PET-OMat, first guess at the structure, which DFT may not use (9 atoms): 8 s on 4 vCPUs (Intel Xeon).", "The learned potential PET-OMat, screening and relaxations of candidate slabs, 3 runs (at most 96 atoms): from 38 s (1 face) to 3.2 min (13 faces) on 16 vCPUs (AMD EPYC), summing to 4.5 min.", "r²SCAN relaxation in a fixed cell, 3 runs (spin-polarised, cell with vacuum): from 56 s (18 atoms, 121 k-points, 5 steps) to 2.0 min (54 atoms, 30 k-points, 4 steps) on 16 vCPUs (AMD EPYC), summing to 4.2 min.", "r²SCAN relaxation in a fixed cell (27 atoms, 55 k-points, spin-polarised, cell with vacuum, 4 steps): 7 s on one H100 GPU.", "r²SCAN single point, 3 runs (spin-polarised): from 93 s (45 atoms, 64 k-points, cell with vacuum) to 1.9 min (54 atoms, 64 k-points, cell with vacuum) on 16 vCPUs (AMD EPYC), summing to 5.0 min.", "r²SCAN single point, 5 runs (spin-polarised): from 2.5 min (9 atoms, 2,048 k-points) to 5.5 min (9 atoms, 2,304 k-points) on 4 vCPUs (Intel Xeon), summing to 22 min.", "Together these used 5.1 vCPU-hours and 7 s of an H100.", "These runs were for 4 cuts of its faces together."]}}